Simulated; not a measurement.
{"formula": "LiMoO2(PO4)", "space_group": "P2_1/c", "property": "Bader charges", "method": {"name": "r²SCAN, with Bader's analysis of the density", "program": "our DFT code", "known_error": "In our tests on over 100 crystals, our DFT code's and VASP's mean charges of an element differed by 0.01 e in the median, and by about 0.3 e at most, in perchlorates, where our DFT code's match a calculation with all the electrons."}, "notes": ["Sites are numbered by element in the order of the structure's list, and are given only where an element's atoms differ by 0.05 e or more.", "A Bader charge is not an oxidation state: in a salt it's usually smaller, and in an alloy it also counts how the atoms share the space.", "Our own script averages the atoms' charges, and gives any maximum of the density on a bond between two like atoms of a non-metal or metalloid to those atoms.", "The remaining notes are on the crystal's structure and ground state.", "In a wide-gap oxide of Ti, V, Nb, Ta, Mo or W, the gap in r²SCAN is typically 0 to 15% below the measured edge of absorption, by our tests."], "values": {"mean_charges_e": {"Li": 0.92, "Mo": 2.85, "P": 3.89, "O": -1.28}, "charges_of_unlike_sites_e": {"O1": -1.47, "O2": -0.97, "O3": -1.52, "O4": -0.79, "O5": -1.51, "O6": -1.39}, "mean_basin_volumes_Å3": {"Li": 3.2, "Mo": 9.0, "P": 2.7, "O": 15.4}}, "structure": {"cell": {"a": 6.343, "b": 7.617, "c": 9.323, "beta": 94.7}, "sites": [["Li", "4e", 0.0489, 0.1747, 0.4591], ["Mo", "4e", 0.2379, 0.0339, 0.8037], ["P", "4e", 0.253, 0.047, 0.1645], ["O", "4e", 0.0717, 0.5882, 0.6569], ["O", "4e", 0.159, 0.0048, 0.6231], ["O", "4e", 0.2256, 0.1801, 0.2837], ["O", "4e", 0.2279, 0.6695, 0.3738], ["O", "4e", 0.2648, 0.1404, 0.0202], ["O", "4e", 0.4602, 0.5595, 0.7007]], "relaxed_in": "r²SCAN", "starting_structure": "a measured one from the Crystallography Open Database"}, "ground_state": {"method": "r²SCAN", "program": "our DFT code", "energy_above_hull_meV_per_atom": 0, "magnetic_order": "none"}, "notes_on_the_results": {"notes": ["The basins leave out 4% of the cell, where the density is under 0.001 electrons per bohr³."]}, "run_times": {"this_property": ["Our DFT code, r²SCAN single point with Bader charges (36 atoms, 90 k-points): 30 s on 16 vCPUs (AMD EPYC)."]}}